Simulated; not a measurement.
{"formula": "Sc4In", "space_group": "I4/mmm", "property": "magnetic ordering temperature, exchange couplings and magnons", "method": {"name": "r²SCAN linear response, with a classical Monte Carlo", "program": "The DFT code and UppASD 6.0.2"}, "notes": ["These values belong to the calculated collinear order, which may well not be the real one, and another order would have others.", "The spins are turned slightly, with all the electrons free to relax, and the energy is mapped on E = −Σ J e·e over pairs of unit vectors, so a positive J favours parallel spins.", "The response is on a k-mesh of 675 points, with 112 empty bands and a smearing of 0.1 eV.", "The model leaves out anisotropy, which can hold a collinear order against a small gain.", "The Curie–Weiss temperature is much rougher than an ordering temperature, and can have the wrong sign where couplings compete.", "A coupling's neighbours are the number of such pairs that an atom of its first site has, on average.", "An element's sites are numbered as they come in the structure.", "The remaining notes are on the crystal's structure and ground state.", "r²SCAN can give a metal moments that are too large, or that the real one lacks, and can choose the wrong order."], "caution": "Some of these results are doubtful; see the notes after them.", "structure": {"cell": {"a": 3.36, "c": 21.488}, "sites": [["Sc", "4e", 0, 0, 0.1957], ["Sc", "4e", 0, 0, 0.4079], ["In", "2a", 0, 0, 0]], "relaxed_in": "r²SCAN", "starting_structure": "a calculated one from the Alexandria database"}, "values": {"neel_temperature_K": 235, "mean_field_temperature_K": 584, "curie_weiss_temperature_K": 498, "model_keeps_the_order": false, "magnon_bandwidth_meV": null, "mean_spins_with_what_they_induce_μB": {"Sc1": 0.93, "Sc2": 0.59}, "chief_couplings": [{"pair": "Sc1–Sc2", "distance_Å": 3.26, "neighbours": 4, "spins": "parallel", "J_meV": 22.3}, {"pair": "Sc1–Sc2", "distance_Å": 4.56, "neighbours": 1, "spins": "parallel", "J_meV": -6.3}, {"pair": "Sc1–Sc2", "distance_Å": 6.59, "neighbours": 4, "spins": "parallel", "J_meV": -5.5}, {"pair": "Sc1–Sc1", "distance_Å": 3.33, "neighbours": 4, "spins": "parallel", "J_meV": 26.7}, {"pair": "Sc1–Sc1", "distance_Å": 3.36, "neighbours": 4, "spins": "parallel", "J_meV": 19.7}, {"pair": "Sc1–Sc1", "distance_Å": 4.75, "neighbours": 4, "spins": "parallel", "J_meV": -12.2}, {"pair": "Sc2–Sc2", "distance_Å": 3.36, "neighbours": 4, "spins": "parallel", "J_meV": 9.8}, {"pair": "Sc2–Sc2", "distance_Å": 3.96, "neighbours": 1, "spins": "opposed", "J_meV": 1.5}]}, "ground_state": {"method": "r²SCAN", "program": "dft", "energy_above_hull_meV_per_atom": 97, "magnetic_order": "antiferromagnetic"}, "notes_on_the_results": {"notes": ["In this calculation it is a metal.", "All of one atom's couplings add up to: Sc1 +161, Sc2 +92.5 meV. In such a sum each counts as positive where it favours this order. The model fades them out between 7 and 14 Å, and each sum is of the faded ones, though the chief couplings are given whole. Couplings that aren't listed change these sums markedly. In the model, parallel spins lie 5.1 meV per spin above this order, with the structure held.", "Cooled in UppASD, the model ends in a spiral or canted state, 0.12 meV per spin below this order. That gain is 0.2% of the cooled state's energy. In that state the Sc1–Sc2 pairs at 3.26 Å that are parallel in this order have a mean cosine of +0.90, and the Sc1–Sc1 pairs at 4.75 Å that are parallel in this order have a mean cosine of +0.62.", "In a classical Monte Carlo (UppASD) the cooled state orders at 235 K, against 584 K in mean field. That state isn't the collinear order that was calculated, but is nearly level with it and has no net moment either, so its temperatures are taken for the crystal's. Moments this small change their size as they turn, which the model leaves out, so the temperatures may be wrong by a factor of two or more. Couplings that oppose this order cancel 50% of those that favour it. The Monte Carlo's figure is sensitive to errors in that share."]}, "run_times": {"this_property": ["r²SCAN single point (10 atoms, 64 k-points, spin-polarised, light settings): 19 s on 4 vCPUs (Intel Xeon).", "r²SCAN single point with exchange couplings (10 atoms, 675 k-points, spin-polarised): 1.9 h on 16 vCPUs (Intel Xeon).", "UppASD, classical Heisenberg Monte Carlo temperature scan with the model's ground state (8 spins and 1,538 couplings per cell, supercells of some thousands of spins): 2.0 min on 16 vCPUs (Intel Xeon).", "Together these used 32 vCPU-hours."]}}